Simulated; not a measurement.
{"formula": "Ba6Ag3Au", "space_group": "P2_1/m", "property": "vacancy", "of": {"defect": "Au vacancy", "charge": 0}, "method": {"name": "r²SCAN supercell, relaxed in a fixed cell", "program": "dft", "known_error": "In 25 pure metals the vacancy's energy was 0.3 eV from the measured one on average and up to 1.1 eV off; no alloy or metallic compound was checked, and of magnetic compounds only two oxides, whose O vacancies were 0.3 and 0.9 eV too high."}, "notes": ["It is in a ferromagnetic supercell of 60 atoms that repeats every 12.8 Å.", "In the compound the chemical potential of Au is at most its element's, and wherever it is lower, the vacancy costs less by as much.", "The values leave out spin–orbit coupling."], "caution": "The crystal's structure or ground state is in some doubt; see the notes after the results.", "values": {"formation_energy_with_its_atom_put_in_its_element_eV": 1.68, "the_same_with_no_atom_moved_eV": 1.74, "element_as": "fcc Au (space group Fm-3m)", "change_of_net_moment_muB": -0.6}, "structure": {"cell": {"a": 12.793, "b": 4.644, "c": 15.561, "beta": 112.42}, "sites": [["Ba", "2e", 0.0162, 0.25, 0.3886], ["Ba", "2e", 0.0599, 0.25, 0.901], ["Ba", "2e", 0.3993, 0.25, 0.5903], ["Ba", "2e", 0.6545, 0.25, 0.9005], ["Ba", "2e", 0.6628, 0.25, 0.1974], ["Ba", "2e", 0.7371, 0.25, 0.6781], ["Ag", "2e", 0.1644, 0.25, 0.1484], ["Ag", "2e", 0.4318, 0.25, 0.9764], ["Ag", "2e", 0.8071, 0.25, 0.4705], ["Au", "2e", 0.4261, 0.25, 0.2671]], "relaxed_in": "r²SCAN", "starting_structure": "a calculated one from the Alexandria database"}, "ground_state": {"method": "r²SCAN", "program": "dft", "energy_above_hull_meV_per_atom": 46, "magnetic_order": "ferromagnetic", "kind_of_order_is_decided_in_this_method": false}, "notes_on_the_results": {"notes": ["Relaxing moves the nearest atoms: 1 Ag by 0.10 Å outwards; 7 Ba by 0.02 to 0.18 Å outwards.", "A learned potential (PET-OMat) gave DFT its first guess, and found no other low minimum by pushing the atoms around this vacancy.", "The remaining notes are on the crystal's structure and ground state.", "The magnetic order is undecided, since a rougher run with opposed spins, which are slight within the atomic spheres, ended near or below parallel spins and wasn't followed up. DFT often gives a metal weak moments that the real one lacks, so this one's may not be real."]}, "run_times": {"this_property": ["The learned potential PET-OMat, relaxations of a supercell with a vacancy (59 atoms, 1 defect position): 36 s on 16 vCPUs (AMD EPYC).", "r²SCAN relaxation in a fixed cell, 2 runs (6 k-points, spin-polarised, 4 steps): 3.1 min (60 atoms) and 3.5 min (59 atoms) on 16 vCPUs (AMD EPYC).", "r²SCAN single point, 4 runs (spin-polarised): from 70 s (20 atoms, 18 k-points) to 56 min (59 atoms, 60 k-points) on 16 vCPUs (Intel Xeon), summing to 66 min.", "Together these used 20 vCPU-hours.", "Its runs, timed or not, include those on the perfect crystal, but not any shared ones behind its element's energy."]}}